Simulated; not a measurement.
{"film": "amorphous In–Ga–Zn oxide (In:Ga:Zn = 1:4:1)", "defect": "one N in place of an O", "series": "N atoms in place of O in amorphous In–Ga–Zn oxide (In:Ga:Zn = 1:4:1), from site to site", "method": "Plane-wave PAW DFT in our DFT code, at the one k-point (¼, ¼, ¼) and at the film's own fixed lattice. r²SCAN found the structures, with the middle of a smooth cutoff at 330 eV in the searches and then at 540 eV. HSE06, DD-PBE0 and HISS are single points at those structures, at 510 eV. DD-PBE0 has 1/ε∞ = 0.294 of exact exchange, by the film's calculated ε∞, and HISS is a double range-separated hybrid. An even number of electrons was relaxed without spin, and then tested for a lower magnetic state in r²SCAN, but not in the hybrids. \"HSE06, relaxed\" is no single point, but has each structure converged again in HSE06. At each charge DFT relaxed starting structures about the site. Where a first round of those gave a form of the wanted sort, with an even number of electrons, a learned potential proposed more. The lowest form of that sort was taken, which needn't be the lowest in the cell. Where hops were searched, it then settled, step by step, into any lower minimum that it reaches with its charge kept, either over less than 0.2 eV or, if that minimum is no hop away, by a way no higher than its lowest hop. The film wasn't annealed about it. At −1 it's the ion N³⁻ at the chosen O's site, or within 2.5 Å of it. At 0 that N has one hole, and at +1 it's bonded to a neighbouring O, wherever the two then lie. A lone N with two holes, or one that is bonded to several O, wasn't searched. A single hole counts as trapped if two atoms have at least 0.45 of its spin in r²SCAN, by Hirshfeld's moments. r²SCAN tends to spread a hole, and to distort the film too little about it. It may find none where a hybrid would, and the hybrids' single points may bind one too weakly. That, or a missed form, would make the correlation energy U too low. A formation energy has the Fermi level at the same method's conduction edge, counts N from ½N₂ and O from ½O₂ at rest, and has Kumagai and Oba's correction for a charge's images. A level (q/q′) is the Fermi level at which those charges' lowest forms tie. Unless they say otherwise, levels are counted from the same method's conduction edge in the perfect cell, with its atoms at rest, so a positive one is in the band. The valence edge is that cell's highest filled level, and a level under it means that the holes would rather be in the band. Two charges' forms may lie at different places, and what is calculated from both then includes the energy of that move. The edges are from a 2×2×2 mesh through Γ. Electrons that spread over more than a quarter of the atoms are the band's, and give no value. Atoms' charges and spins, lengths and harmonic wavenumbers are r²SCAN's, the last with all but the defect's own atoms held. A free energy adds the ideal gases, those atoms' modes and an O₂'s spin states, less the chosen O's three modes for each O of the film that those atoms include or replace, and no other change in the film's vibrations or edges. To see whether the glass itself had relaxed, each of r²SCAN's forms was undone and relaxed, which can miss a gain. A form one hop away wasn't, and may include one. It's the end of a hop that was recorded, and others may end lower. In, Ga and Zn count as bonded to O, F or N within 2.65, 2.35 and 2.5 Å, and to Cl within 0.35 more. Two anions are bonded within 2.1 Å, or 2.3 with Cl. A metal's count of O leaves out an added O₂. Its bond to O is broken or made if it passes that length by 0.15 Å on both sides. Coordinates are in Å from the middle of the defect's anions, or from the O that has most of a lone hole, as are a form's distances to the chosen site and to other forms. The film's change leaves out any atom that is added or taken out, with its bonds.", "film's_making": "The film is modelled by 8 cubic, periodic and stoichiometric cells of 174 atoms, with no surface and no hydrogen of their own. A learned potential cooled each from a melt, at 10 K/ps from 1,900 to 700 K, at no pressure. r²SCAN relaxed the cells to zero pressure, though a cube keeps a shear stress of about 1 GPa, and aged them: it put a vacancy (neutral, and +2) or a proton at each O, or a hydride beside each metal atom, relaxed, undid that and relaxed again, and kept any form that was over 0.04 eV lower with no O–O or metal–metal bond. A wider search can still find lower ones. A sputtered or ALD film isn't made so, and its structure may differ.", "known_errors": "At 30 sites of ten such defects in three compositions, r²SCAN's search was repeated with up to twice the starts and other random shakes. Of their 55 forms, 51 kept their energy within 0.05 eV. The other four differed by 0.3 to 0.5 eV (20 to 35% of r²SCAN's mean gap), two each way, so a search can miss a lower form. In cells four times as large, relaxed again in r²SCAN at the lower cutoff and with no new search, 55 formation energies moved by 0.13 eV, and 39 levels by 0.12 (root mean squares; both about 9% of that gap). Those of charged added O, of two holes and of two trapped electrons moved by up to 0.5. At the same structures, 16 r²SCAN levels differed in VASP by 0.04 eV, and 47 formation energies by 0.08 (root mean squares; 3 and 6% of that gap). From each method's conduction edge, 27 two-electron levels of added O, and of N, F or Cl in an O's place, lay on average 0.60 eV higher in r²SCAN than in the RPA with G₀W₀'s edge, and 0.42 higher in HSE06 (20 and 14% of G₀W₀'s gap). DD-PBE0's and HISS's differed from the RPA's by 2 and 4% of it (root mean squares).", "lab_check": "No energy or level of this defect in an amorphous film was compared with a measurement, so those and their trends with composition are unchecked. In crystals, the enthalpies of making Zn₃N₂, GaN and InN from their metals' oxides and N₂, with O₂ given off, were compared with measured ones, at 298 K and with r²SCAN's harmonic modes. HSE06's were 8% too low (0.39 eV for each N; a root mean square), which misses our bar of 0.2 eV, DD-PBE0's 8%, r²SCAN's 6% and HISS's 3%. HSE06's changes between metals were off by 22% of the measured changes, within our bar of 50%. In crystalline ZnO, the (0/−1) level's depth under the conduction edge was compared with a measured optical threshold. HSE06's was 45% too shallow (0.95 eV), which misses our bar of 0.3 eV, r²SCAN's 72%, DD-PBE0's 30% and HISS's 27%, though a threshold can overstate a level's depth. There HSE06 puts most of the neutral form's hole on N, as is observed. The level's change between oxides is unchecked. HSE06's gap of amorphous InGaZnO₄ is 21% under measured ones, and DD-PBE0's and HISS's are 8 to 9% over.", "cell": {"atoms": "In12 Ga48 Zn12 O102", "side_Å": 12.89, "film's_density_g/cm³": 5.53}, "site": "cell 7, site 161 (InGaZn2), an O that was chosen at random, apart from its cell's others", "that_O_in_the_perfect_film": {"its_metals_(and_how_many_O_each_has)": "Zn at 1.96 Å (4 O), Zn at 1.98 Å (5 O), Ga at 2.02 Å (6 O), In at 2.17 Å (6 O)", "Bader_charge_e": -1.29, "electron's_potential_energy_over_the_mean_at_O_eV": 0.05, "atoms_within_3.5_Å_of_it_xyz": "O 0.00 0.00 0.00; Zn 0.76 1.60 0.83; Zn -1.60 0.97 -0.66; Ga -0.80 -1.31 1.31; In 1.32 -1.45 -0.92; O 0.93 -2.13 1.14; O -2.46 -0.19 0.80; O -1.54 0.23 -2.50; O -1.75 -2.44 -0.06; O -0.33 3.02 0.00; O 0.81 1.27 2.69; O 3.03 -0.19 -1.03; O 1.27 1.96 -2.33; O -1.36 -0.46 3.04; O 2.54 2.23 0.32"}, "cell's_gap_eV": {"r²SCAN": 1.79, "HSE06": 2.99, "DD-PBE0": 4.14, "HISS": 3.94, "HSE06, relaxed": 3.04}, "calculated_static_permittivity_in_the_correction": 11.9, "charges": [{"charge": "+1", "starting_structures": "33, of which 1 shared their charge with a band, or had no bond to hold it", "it_is": "N bonded to an O", "bonds": ["O–N at 1.540 Å"], "its_anions": [{"atom": "O", "its_metals_(and_how_many_O_each_has)": "Ga at 2.05 Å (5 O), Ga at 2.20 Å (5 O), In at 2.25 Å (6 O)", "Bader_charge_e": -0.93}, {"atom": "N", "its_metals_(and_how_many_O_each_has)": "Zn at 1.95 Å (3 O), Zn at 1.96 Å (4 O), In at 2.14 Å (5 O)", "Bader_charge_e": -0.89}], "from_the_chosen_site_Å": 1.77, "film's_change": {"furthest_move": "O by 1.41 Å", "move_over_0.5_Å": "4 O, 1 Zn, 1 Ga and 1 In", "bonds_broken": "2 In–O and 3 Ga–O", "bonds_made": "3 Ga–O and 1 Zn–O"}, "atoms_within_3.5_Å_xyz": "O 0.27 0.48 -0.54; N -0.27 -0.48 0.54; Zn 0.16 0.51 2.18; Zn -2.16 0.03 0.58; Ga 2.19 0.90 0.03; In 0.87 -2.27 0.33; In -0.59 -0.55 -2.35; Ga -0.41 2.54 -0.17; O -1.07 1.92 1.46; O 2.62 -0.91 0.39; O -2.37 -0.75 -1.32; O 0.90 -2.06 -1.82; O 1.92 1.40 1.83; O 1.37 2.68 -0.63; O -1.51 2.57 -1.63", "its_own_atoms'_wavenumbers_cm⁻¹": [751, 679, 560, 437, 384, 327], "highest_filled_Kohn–Sham_level,_where_it's_over_the_valence_edge_and_lies_at_the_defect,_from_the_conduction_edge_eV": {"r²SCAN": -1.35, "HSE06": -2.41, "DD-PBE0": -3.52, "HISS": -3.31, "HSE06, relaxed": -2.35}, "formation_energy_eV": {"r²SCAN": 5.31, "HSE06": 5.51, "DD-PBE0": 6.05, "HISS": 6.2, "HSE06, relaxed": 5.52}, "of_which_the_images'_correction_in_r²SCAN_eV": 0.05, "to_add_for_a_free_energy_eV": {"against": "1 bar of N₂ and 0.2 bar of O₂"}}, {"charge": "0", "starting_structures": "8, of which 1 shared their charge with a band, or had no bond to hold it", "its_anions": [{"atom": "N", "its_metals_(and_how_many_O_each_has)": "Zn at 1.97 Å (3 O), Ga at 2.00 Å (5 O), Zn at 2.02 Å (3 O), In at 2.17 Å (5 O)", "Bader_charge_e": -1.23, "spin": 0.6}], "atoms_with_at_least_0.1_of_the_hole's_spin": [{"atom": "N", "its_metals_(and_how_many_O_each_has)": "Zn at 1.97 Å (3 O), Ga at 2.00 Å (5 O), Zn at 2.02 Å (3 O), In at 2.17 Å (5 O)", "Bader_charge_e": -1.23, "spin": 0.6, "is_the_defect's_own_atom": true}], "from_the_chosen_site_Å": 0.05, "film's_change": {"furthest_move": "Zn by 0.08 Å"}, "atoms_within_3.5_Å_xyz": "N 0.00 0.00 0.00; Zn 0.70 1.67 0.77; Ga -0.80 -1.29 1.30; Zn -1.61 1.03 -0.65; In 1.34 -1.41 -0.95; O 0.96 -2.10 1.17; O -2.51 -0.11 0.75; O -1.50 0.27 -2.46; O -1.79 -2.42 -0.05; O 0.79 1.34 2.63; O -0.34 3.13 -0.04; O 3.05 -0.13 -1.08; O -1.40 -0.40 3.01; O 1.28 2.04 -2.37; O 2.51 2.27 0.29", "formation_energy_eV": {"r²SCAN": 4.74, "HSE06": 4.91, "DD-PBE0": 4.95, "HISS": 5.05, "HSE06, relaxed": 4.9}}, {"charge": "−1", "starting_structures": "25", "it_is": "a nitride ion", "its_anions": [{"atom": "N", "its_metals_(and_how_many_O_each_has)": "Zn at 1.91 Å (3 O), Zn at 1.91 Å (3 O), Ga at 1.94 Å (5 O), In at 2.11 Å (5 O)", "Bader_charge_e": -1.55}], "from_the_chosen_site_Å": 0.05, "film's_change": {"furthest_move": "O by 0.15 Å"}, "atoms_within_3.5_Å_xyz": "N 0.00 0.00 0.00; Zn 0.78 1.55 0.81; Zn -1.55 0.91 -0.66; Ga -0.74 -1.24 1.29; In 1.34 -1.36 -0.89; O 0.99 -2.15 1.25; O -2.54 -0.22 0.84; O -1.57 0.31 -2.58; O -1.76 -2.50 0.02; O 0.88 1.32 2.71; O -0.19 3.14 0.06; O 3.11 -0.15 -1.08; O -1.32 -0.42 3.06; O 1.36 2.03 -2.34; O 2.59 2.26 0.34", "its_own_atoms'_wavenumbers_cm⁻¹": [693, 607, 524], "highest_filled_Kohn–Sham_level,_where_it's_over_the_valence_edge_and_lies_at_the_defect,_from_the_conduction_edge_eV": {"r²SCAN": -0.93, "HSE06": -1.95, "DD-PBE0": -3.05, "HISS": -2.76, "HSE06, relaxed": -2.01}, "formation_energy_eV": {"r²SCAN": 3.81, "HSE06": 3.54, "DD-PBE0": 3.09, "HISS": 3.3, "HSE06, relaxed": 3.51}, "of_which_the_images'_correction_in_r²SCAN_eV": 0.13, "to_add_for_a_free_energy_eV": {"against": "1 bar of N₂ and 0.2 bar of O₂", "100 °C": -0.04}}], "between_the_charges'_forms_in_r²SCAN_Å": {"+1 and 0": 1.8, "+1 and −1": 1.8, "0 and −1": 0.1}, "levels_from_the_conduction_edge_eV": {"(+1/−1)": {"r²SCAN": -0.75, "HSE06": -0.98, "DD-PBE0": -1.48, "HISS": -1.45, "HSE06, relaxed": -1.0}, "(+1/0)": {"r²SCAN": -0.57, "HSE06": -0.6, "DD-PBE0": -1.11, "HISS": -1.14, "HSE06, relaxed": -0.62}, "(0/−1)": {"r²SCAN": -0.93, "HSE06": -1.37, "DD-PBE0": -1.85, "HISS": -1.75, "HSE06, relaxed": -1.38}}, "those_levels_over_the_valence_edge_eV": {"(+1/−1)": {"r²SCAN": 1.03, "HSE06": 2.01, "DD-PBE0": 2.66, "HISS": 2.49, "HSE06, relaxed": 2.04}, "(+1/0)": {"r²SCAN": 1.21, "HSE06": 2.39, "DD-PBE0": 3.03, "HISS": 2.79, "HSE06, relaxed": 2.42}, "(0/−1)": {"r²SCAN": 0.86, "HSE06": 1.63, "DD-PBE0": 2.29, "HISS": 2.18, "HSE06, relaxed": 1.66}}, "correlation_energy_U,_the_second_electron's_level_less_the_first's_eV": {"r²SCAN": -0.36, "HSE06": -0.76, "DD-PBE0": -0.75, "HISS": -0.61, "HSE06, relaxed": -0.76}, "stablest_of_these_charges_at_the_conduction_edge,_before_any_hop": {"r²SCAN": "−1", "HSE06": "−1", "DD-PBE0": "−1", "HISS": "−1", "HSE06, relaxed": "−1"}, "those_methods_agree_on_it": true, "formation_energy_of_this_site's_bare_vacancy,_before_any_settling_elsewhere,_by_charge_eV": {"+2": {"r²SCAN": 3.85, "HSE06": 4.17, "DD-PBE0": 5.26, "HISS": 5.44, "HSE06, relaxed": 4.22}, "0": {"r²SCAN": 4.0, "HSE06": 3.82, "DD-PBE0": 3.93, "HISS": 4.32, "HSE06, relaxed": 3.8}}, "energy_of_filling_it_from_½N₂,_with_electrons_at_the_conduction_edge_eV": {"from charge 0 to −1": {"r²SCAN": -0.19, "HSE06": -0.28, "DD-PBE0": -0.84, "HISS": -1.02, "HSE06, relaxed": -0.29}, "from charge +2 to −1": {"r²SCAN": -0.04, "HSE06": -0.63, "DD-PBE0": -2.16, "HISS": -2.14, "HSE06, relaxed": -0.7}}, "notes": ["At charge +1, the film doesn't go back once the defect is undone, but in r²SCAN stays 0.06 eV over where it began."], "note_on_the_runs": "A run of rough relaxations has up to four, with the time of all and the steps of the longest.", "run_times": ["rough r²SCAN relaxations of a search, in our DFT code, 33 runs (174 atoms): 75 to 2,437 s each on 4 vCPUs (AMD EPYC, Intel Xeon).", "relaxations with a learned potential, and not DFT, 2 runs (174 atoms): 6 to 8 s each on one shared H100.", "r²SCAN relaxation and single point, in our DFT code, 4 runs (174 atoms): 190 to 749 s each on 8 vCPUs (AMD EPYC, Intel Xeon).", "single points in HSE06, DD-PBE0, HISS, with the search for lower states, in our DFT code, 3 runs (174 atoms): 40 to 105 s each on one H100.", "HSE06 relaxation and single point, in our DFT code, 3 runs (174 atoms): 22 to 48 s each on one H100.", "r²SCAN force constants by finite differences, in our DFT code, 3 runs (174 atoms): 290 to 607 s each on 8 vCPUs (AMD EPYC, Intel Xeon).", "the molecule N₂ in each method, with its modes, in our DFT code (2 atoms): 301 s on 8 vCPUs (Intel Xeon).", "the molecule O₂ in each method, in our DFT code (2 atoms): 68 s on one H200.", "rough r²SCAN relaxations of a search, in our DFT code (174 atoms): 8 s on one H200.", "r²SCAN relaxation and single point, in our DFT code (174 atoms): 13 s on one H200.", "single points in HSE06, DD-PBE0, HISS, with the search for lower states, in our DFT code (174 atoms): 37 s on one H200.", "HSE06 relaxation and single point, in our DFT code (174 atoms): 23 s on one H200.", "single points in r²SCAN, HSE06, DD-PBE0, HISS, with the search for lower states, in our DFT code (174 atoms): 114 s on one H200.", "single points in HSE06, with the search for lower states, in our DFT code (174 atoms): 35 s on one H200."]}